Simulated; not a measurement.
{"formula": "Sr2Ir", "space_group": "C2/m", "property": "optical response and colour of a metal", "method": {"name": "r²SCAN", "program": "dft", "known_error": "In our tests on 21 metals, its reflectance near 633 nm missed the measured one by 4 percentage points in the median, but by 19 to 28 in copper, TiN and AuAl₂, and in an earlier test by 38 in VN."}, "notes": ["The spectrum is that of independent particles, without local fields or spin–orbit coupling. The free electrons' damping isn't calculated, but taken as 0.1 eV. The transitions between bands are smeared by 0.1 eV, and their lifetimes, which would smooth peaks and dips, are left out.", "A reflectance is a flat surface's at normal incidence, and the colour is that of its mirror reflection in daylight. They and ε are means over polarisations. The film is free-standing and has that mean ε, and the sunlight is AM1.5G. The sphere is far smaller than the wavelength, and a value for a range is a mean over photon energy. The dip is the lowest clear local minimum from 390 to 750 nm, and its place is only rough.", "The lowest plasmon is taken as the first energy at which ε₁ rises through zero with an ε₂ under 2, or under 5 if that zero is sharp. The strongest peak of energy loss can lie far higher."], "structure": {"cell": {"a": 11.898, "b": 4.542, "c": 8.512, "beta": 123.93}, "sites": [["Sr", "4i", 0.0846, 0, 0.3741], ["Sr", "4i", 0.3071, 0, 0.9028], ["Ir", "4i", 0.3821, 0, 0.3473]], "relaxed_in": "r²SCAN", "starting_structure": "a calculated one from the Alexandria database"}, "values": {"unscreened_plasma_energy_of_free_electrons_eV": 2.69, "least_unscreened_plasma_energy_over_polarisations_eV": 2.2, "polarisation_of_plasmon_and_onset": "in the direction in which the crystal conducts best", "lowest_plasmon_eV": 7.11, "interband_onset_eV": null, "reflectance_percent": {"450 nm": 42, "550 nm": 40, "633 nm": 41, "650 nm": 42}, "permittivity_at_633_nm": {"ε1": 1.6, "ε2": 11}, "dip_in_reflectance": {"wavelength_nm": 560, "reflectance_percent": 39}, "interband_ε2": {"0.5 eV": 34, "0.75 eV": 21, "1 eV": 17, "1.25 eV": 17, "1.5 eV": 15, "2 eV": 11, "3 eV": 9.4, "5 eV": 4.3}, "colour_CIELAB": {"L*": 70, "a*": 1, "b*": -2, "C*": 2}, "sunlight_absorbed_by_an_opaque_piece_percent": 53, "daylight_through_a_10_nm_film_percent": 38, "width_of_hyperbolic_range_eV": 0.0, "absorption_of_a_small_sphere_in_water_um2_per_um3": {"400 to 700 nm": 20, "700 to 1350 nm": 7.9}, "mean_interband_ε2_from_800_to_2500_nm": 19}, "ground_state": {"method": "r²SCAN", "program": "dft", "energy_above_hull_meV_per_atom": 106, "magnetic_order": "none"}, "notes_on_the_results": {"notes": ["The free electrons' plasma energy is 2.69 eV (3.4 nearly perpendicular to the bc plane, 2.3 along b and 2.2 at 5° from c). The plasmon is given for light polarised in the direction in which the crystal conducts best. That polarisation's ε₁ first rises through zero at 2.12 eV, but with an ε₂ of 10 that is too damped to count as a plasmon. The lowest zero that is sharp, or has little loss, is the plasmon at 7.11 eV.", "For light polarised in the direction in which the crystal conducts best, the ε₂ of the transitions between bands is already over 1 at 0.3 eV, the lowest energy that is looked at, so no onset is given. A clear window, in which it stays under 1 just above the plasmon, is looked for only where the plasmon lies under 5 eV.", "At 633 nm, by axis, ε is −1.4 + 12i at 49° from a, 2.1 + 11i at 16° from c and 4.2 + 9.9i along b. Depending on the polarisation, the reflectance runs from 37 to 47%, a contrast of 11 points by the unrounded values.", "The absorption of a small sphere of it in water has no strong, clear peak between 0.5 and 5 eV, but rises to 109 μm² per μm³ by 5 eV. The sphere's plasmon needs ε₁ near −3.5 and a small ε₂.", "From 0.36 eV to 2.12 eV, ε₁ is negative for one polarisation and positive for another, and that is the widest of several such stretches. But to count as hyperbolic it has to be larger in size than ε₂ in both, and no such range is 0.05 eV wide. Within that stretch it comes nearest at 0.90 eV, where ε is −11 + 27i at 47° from a and 7.0 + 16i at 13° from c."]}, "run_times": {"this_property": ["r²SCAN single point with independent-particle optics (6 atoms, 300 k-points, 120 bands, k·p interpolation between the k-points): 65 s on 4 vCPUs (Intel Xeon)."]}}